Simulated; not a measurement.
{"formula": "CaBe2N2", "space_group": "I4/mcm", "property": "phonon spectrum", "method": {"name": "harmonic phonons by finite displacements in r²SCAN", "program": "The DFT code for the forces and phonopy 4.13 for the interpolation, with our own scripts for the force constants and sums", "known_error": "In our tests of r²SCAN on insulators without moments, the highest optical frequency at Γ, without any longitudinal shift, was typically 1.3% from the measured one (91 crystals) and the entropy at 298 K 1.2% (62), with nine in ten within about 6 and 4%, but one soft polar mode was 30% too low."}, "notes": ["The force constants are from frozen waves at 10 distinct wavevectors, on a superlattice that is at least 13 Å across.", "The LO–TO splitting is from Born charges and ε∞ found by perturbation theory with r²SCAN.", "The optical frequencies at Γ are without the shift of the longitudinal modes.", "The sums over the modes are given whether or not the crystal survives to each temperature, and leave out anharmonicity and thermal expansion.", "An instability between the calculated wavevectors could be missed, as could a weak one to a uniform strain.", "The Debye temperature is that of a Debye spectrum with the same mean frequency, and can lie far from the usual one, which rests on the sound waves.", "The dispersion's lines are in the reciprocal axes of the conventional cell, and run from Γ up to the wave that doubles the primitive cell. At ζ = 0 the longitudinal modes have their shift for that direction.", "Wavevectors q are in the reciprocal axes of the conventional cell.", "The remaining notes are on the crystal's structure and ground state.", "The gap in r²SCAN is typically 20 to 30% too narrow, by our tests."], "structure": {"cell": {"a": 5.534, "c": 6.843}, "sites": [["Ca", "4a", 0, 0, 0.25], ["Be", "8h", 0.1259, 0.6259, 0], ["N", "8h", 0.3305, 0.8305, 0]], "relaxed_in": "r²SCAN", "starting_structure": "a measured one from the Crystallography Open Database"}, "values": {"has_imaginary_modes": false, "highest_frequency_cm-1": 1180, "optical_frequencies_at_gamma_cm-1": [146, 146, 189, 194, 205, 236, 236, 247, 247, 272, 545, 545, 609, 610, 617, 641, 641, 681, 726, 735, 866, 866, 869, 969, 969, 1092, 1112], "highest_longitudinal_frequency_at_gamma_cm-1": 1152, "frequencies_at_zone_boundary_cm-1": {"q = (1/2, 1/2, 0)": [100, 144, 164, 186, 188, 205, 225, 230, 257, 259, 310, 323, 465, 475, 506, 539, 546, 551, 593, 657, 731, 737, 752, 756, 905, 931, 970, 1007, 1140, 1180], "q = (0, 0, 1)": [140, 140, 166, 184, 184, 221, 221, 225, 225, 245, 254, 263, 312, 502, 502, 581, 633, 633, 633, 666, 673, 727, 728, 859, 888, 888, 978, 978, 1108, 1110], "q = (1/2, 0, 1/2)": [142, 142, 163, 163, 208, 208, 232, 232, 252, 252, 308, 308, 471, 471, 517, 517, 532, 532, 631, 631, 730, 730, 767, 767, 926, 926, 1046, 1046, 1094, 1094]}, "dispersion_cm-1": {"(ζ, 0, 0)": {"ζ = 0": [0, 0, 0, 146, 146, 189, 194, 205, 236, 236, 247, 272, 315, 545, 545, 609, 610, 617, 641, 657, 681, 726, 735, 866, 869, 871, 969, 1092, 1112, 1152], "ζ = 1/2": [113, 142, 160, 177, 184, 208, 214, 236, 258, 259, 311, 311, 470, 473, 508, 526, 528, 533, 596, 653, 728, 730, 760, 774, 926, 928, 1031, 1056, 1084, 1128], "ζ = 1": [140, 140, 166, 184, 184, 221, 221, 225, 225, 245, 254, 263, 312, 502, 502, 581, 633, 633, 633, 666, 673, 727, 728, 859, 888, 888, 978, 978, 1108, 1110]}, "(ζ, ζ, 0)": {"ζ = 0": [0, 0, 0, 146, 146, 189, 194, 205, 236, 236, 247, 272, 315, 545, 545, 609, 610, 617, 641, 657, 681, 726, 735, 866, 869, 871, 969, 1092, 1112, 1152], "ζ = 1/4": [88, 109, 113, 166, 180, 213, 215, 218, 245, 250, 252, 370, 377, 500, 516, 542, 552, 602, 610, 642, 731, 734, 741, 783, 888, 969, 973, 1029, 1120, 1167], "ζ = 1/2": [100, 144, 164, 186, 188, 205, 225, 230, 257, 259, 310, 323, 465, 475, 506, 539, 546, 551, 593, 657, 731, 737, 752, 756, 905, 931, 970, 1007, 1140, 1180]}, "(0, 0, ζ)": {"ζ = 0": [0, 0, 0, 146, 146, 189, 205, 236, 236, 247, 247, 272, 346, 545, 545, 610, 617, 641, 641, 674, 681, 726, 735, 866, 866, 869, 969, 969, 1092, 1112], "ζ = 1/2": [95, 95, 159, 174, 174, 188, 205, 205, 225, 255, 255, 267, 337, 525, 525, 601, 623, 637, 637, 669, 678, 726, 731, 864, 878, 878, 973, 973, 1101, 1111], "ζ = 1": [140, 140, 166, 184, 184, 221, 221, 225, 225, 245, 254, 263, 312, 502, 502, 581, 633, 633, 633, 666, 673, 727, 728, 859, 888, 888, 978, 978, 1108, 1110]}}, "density_of_states": {"bin_width_cm-1": 100, "percent_of_modes": [1, 16, 20, 5, 4, 14, 7, 13, 2, 9, 5, 5]}, "mean_frequency_cm-1": 532, "mean_frequency_by_element_cm-1": {"Ca": 202, "Be": 702, "N": 527}, "debye_temperature_of_the_mean_frequency_K": 1021, "widest_gap_cm-1": 0, "zero_point_energy_meV_per_atom": 99.0, "vibrational_free_energy_meV_per_atom": {"50 K": 99, "100 K": 98, "200 K": 93, "298 K": 82, "600 K": 19, "1000 K": -115}, "vibrational_entropy_J_per_K_mol_atoms": {"50 K": 0.4, "100 K": 2.5, "200 K": 8.1, "298 K": 13.3, "600 K": 26.2, "1000 K": 37.6}, "isochoric_heat_capacity_J_per_K_mol_atoms": {"50 K": 1.3, "100 K": 5.2, "200 K": 11.0, "298 K": 15.1, "600 K": 21.2, "1000 K": 23.4}, "isochoric_specific_heat_at_298_K_J_per_g_K": 0.879, "mean_on_site_force_constant_N_per_m": {"Ca": 117, "Be": 299, "N": 303}, "rms_displacement_along_one_axis_at_298_K_Å": {"Ca": 0.082, "Be": 0.076, "N": 0.082}, "rms_displacement_along_one_axis_at_0_K_Å": {"Ca": 0.049, "Be": 0.059, "N": 0.058}, "rms_displacement_by_axis_at_298_K_Å": {"Ca": {"c": 0.081, "perpendicular to c": 0.082}, "Be": {"c": 0.095, "perpendicular to c": 0.065}, "N": {"c": 0.111, "perpendicular to c": 0.063}}}, "ground_state": {"method": "r²SCAN", "program": "dft", "energy_above_hull_meV_per_atom": 0, "magnetic_order": "none"}, "notes_on_the_results": {"notes": ["The zone's boundary is listed only where a wave doubles the cell. The softest mode there has 54% of its kinetic energy on Ca, 27% on N and 19% on Be.", "The spectrum has no gap wider than 6 cm⁻¹."]}, "run_times": {"this_property": ["r²SCAN single point, 23 runs: from 8 s (10 atoms, 128 k-points) to 24 s (20 atoms, 64 k-points) on 4 vCPUs (AMD EPYC), summing to 6.4 min.", "r²SCAN single point, 30 runs (40 atoms, 32 k-points): 11 to 21 s each on 16 vCPUs, summing to 6.8 min.", "r²SCAN DFPT permittivity and Born charges with their ground state (10 atoms, 5×5×5 k-mesh, further k-points of its own for the field's response): 7 s on 4 vCPUs (AMD EPYC 9R45).", "phonopy, phonon spectrum and thermal properties from given force constants (10 atoms): 4 s on 4 vCPUs (AMD EPYC).", "phonopy, phonon density of states from given force constants (10 atoms): 3 s on 4 vCPUs (AMD EPYC).", "phonopy, phonon dispersion from given force constants (10 atoms): 2 s on 4 vCPUs (AMD EPYC).", "Together these used 2.3 vCPU-hours."]}}